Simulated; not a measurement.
{"formula": "Zr4InC2As", "space_group": "P-6m2", "property": "relaxed structure and formation energy", "method": {"name": "r²SCAN", "program": "dft", "known_error": "On alloys and other crystals with few anions or none in our tests, it missed measured formation enthalpies by 0.05 eV per atom and volumes by 1.5% on average. Its competing phases and elements may have used any of our builds. Put on one zero, their energies agreed within 0.13 meV per atom in nine of ten, but about one magnetic run in fifty ended in another state."}, "notes": ["A learned potential took the relaxation's first steps, and DFT finished it. No distortion of lower symmetry was looked for, except any that an order of spins or orbitals brings, so the crystal may be unstable against one.", "The hull is built from a list of measured and predicted phases of these elements, in the same method. Most of those were relaxed by a learned potential and then loosely by DFT, which in a few left the potential's cell as it was.", "In our tests the cohesive energies of 22 transition metals missed by 0.4 eV per atom on average, and a compound carries its elements' errors in proportion.", "The states at the Fermi level are averaged over about 0.1 eV.", "A label such as Zr1 counts that element's sites, in the structure's order.", "Our list of phases has no other structure of this formula, so none was compared."], "values": {"formation_energy_eV_per_atom": -0.972, "energy_above_hull_meV_per_atom": 48, "cohesive_energy_eV_per_atom": 6.38, "band_gap_eV": 0.0, "states_at_fermi_level_per_eV_per_atom": 0.41, "unenhanced_sommerfeld_coefficient_mJ_per_K2_per_mol_of_atoms": 0.96, "density_g_per_cm3": 6.87, "volume_Å3_per_atom": 17.48, "magnetic_order": "none", "dimensions_of_bonding": 3, "is_polar": false, "nearest_neighbours_Å": {"Zr–C": 2.32, "Zr–As": 2.75, "Zr–In": 3.18}, "neighbours": {"Zr1": "3 C at 2.35 Å, 3 As at 2.75 Å and 9 Zr (3 at 3.18 and 6 at 3.42 Å) [ZrC₃As₃ octahedron, angles 77 to 94°]", "Zr2": "3 C at 2.32 Å, 3 In at 3.18 Å and 9 Zr (3 at 3.18 and 6 at 3.42 Å)", "In": "6 Zr at 3.18 Å and 6 In at 3.42 Å [anticuboctahedron]", "C": "6 Zr (3 at 2.32 and 3 at 2.35 Å)", "As": "6 Zr at 2.75 Å"}, "lowest_mixture_of_other_formulas": [{"formula": "Zr3InC2", "space_group": "P6_3/mmc", "share_of_atoms": 0.75, "formation_energy_eV_per_atom": -0.916, "structure_is_from": "Alexandria"}, {"formula": "ZrAs", "space_group": "P6_3/mmc", "share_of_atoms": 0.25, "formation_energy_eV_per_atom": -1.332, "structure_is_from": "the Materials Project"}], "energy_above_that_mixture_meV_per_atom": 48}, "structure": {"cell": {"a": 3.419, "c": 13.814}, "sites": [["Zr", "2g", 0, 0, 0.3609], ["Zr", "2h", "1/3", "2/3", 0.1804], ["In", "1a", 0, 0, 0], ["C", "2i", "2/3", "1/3", 0.2684], ["As", "1d", "1/3", "2/3", 0.5]], "relaxed_in": "r²SCAN", "before_relaxation": {"source": "a calculated one from the Open Quantum Materials Database", "space_group": "P-6m2", "cell": {"a": 3.415, "c": 13.948}, "sites": [["Zr", "2g", 0, 0, 0.3587], ["Zr", "2h", "1/3", "2/3", 0.1794], ["In", "1a", 0, 0, 0], ["C", "2i", "2/3", "1/3", 0.2668], ["As", "1d", "1/3", "2/3", 0.5]]}}, "notes_on_the_results": {"notes": ["Through its 3 C and 3 As, Zr1 shares a face with 1 Zr, edges with 9 Zr, and corners with 9 Zr (Zr–C/As–Zr 138 to 179°). Through its 3 C, Zr2 shares edges with 3 Zr, and corners with 9 Zr (Zr–C–Zr 95 to 179°). That count leaves out In.", "The formation energy is relative to ω-Zr (lower in r²SCAN than its usual form), tetragonal In, graphite and black As (not its usual form).", "No lower state came from starting with parallel spins."]}, "run_times": {"relaxation_and_ground_state": ["The learned potential PET-MAD, first guess at the structure, which DFT may not use (8 atoms): 13 s on 4 vCPUs (Intel Xeon).", "r²SCAN single point, 5 runs (8 atoms): from 8 s (300 k-points, light settings) to 20 s (900 k-points) on 4 vCPUs (AMD EPYC), summing to 69 s.", "r²SCAN relaxation (8 atoms, 363 k-points, 5 steps): 21 s on 4 vCPUs (AMD EPYC).", "r²SCAN relaxation (8 atoms, 900 k-points, 4 steps): 11 s on 16 vCPUs (AMD EPYC).", "r²SCAN single point with band energies (8 atoms, 432 k-points, bands at 144 k-points): 28 s on 4 vCPUs (AMD EPYC).", "Together these used 12 vCPU-minutes."]}}